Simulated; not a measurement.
{"fragment": "SiH2CH3", "formula": "SiCH5", "covered_by": "CO*, 12 in the cell, or 9.7 a nm²", "face": "tetragonal MoSi₂(112)", "about": "Part of a network of reactions for the thermal atomic layer deposition of MoSi2 on itself. The slab was cut from the crystal at rev-vdW-DF2's lattice (a = 3.215, c = 7.867 Å), and is 8.3 Å thick, with its lowest 57% of atoms held and Si outermost. In rev-vdW-DF2 it had the lowest surface energy of 19 endings of 9 low-index faces that aren't polar, each in its smallest cell, at chemical potentials midway between those of the film's equilibria with its two neighbouring solids. In rev-vdW-DF2's tests of this slab with Cl, CO and an adatom, a finer k-mesh than the energies' moved an energy of adsorption by up to 0.02 eV (1.8%), a wider cell (where the site was the same) by 0.03 eV (2.3%), and more held layers by 0.09 eV (7.4%), where the percentages are of those energies' mean size. Its outer atoms shift off their symmetric places, in patterns that lie within 0.02 eV a cell of one another. The film is taken to be this form of the crystal, though it may grow in another, or be amorphous.", "method": "Plane-wave PAW DFT in our DFT code. rev-vdW-DF2 made the structures and vibrations, from starts that learned potentials proposed, and r²SCAN+rVV10, optB88-vdW and RPBE are single points on those structures. optB88-vdW is close kin to rev-vdW-DF2, so their agreement shows little. RPBE has no dispersion, so it binds large fragments too weakly, to the slab and to each other. A star marks what is adsorbed. Energies are electronic, with no zero-point energy unless they say so. PET-MAD ran with D3 dispersion. The slab is Mo24Si60, with its lowest 48 atoms held, in a cell of 1.24 nm² by 27.5 Å, with a dipole correction. Its k-mesh is 2×2 shifted for structures and 3×3 for energies, which are extrapolated from a Gaussian smearing of 0.2 eV. Each energy had a search for lower electronic states. rev-vdW-DF2's also tested for a magnet, and the other methods have spin only where it found one. In a bond or a structure the slab's atoms are marked (s) and the layer's (l), and z is from the slab's highest atom under the layer alone. Atoms count as bonded within 1.22 times the sum of their covalent radii plus 0.1 Å, and hollows of different stacking aren't told apart. Wavenumbers are with the slab held still, so by the reduced mass the stretch of a bond to one of its atoms is too low, by up to about half where that atom is much the lighter. The layer is held still too, so the stretch of a heavy atom's bond to one of its light atoms can be several times too low. The layer's copies are spectators, and whatever the equation names is added to them. Every structure has that same count, which stay whole on the slab but are arranged anew, and its energy is taken against the layer alone, as its own search arranged it, which needn't be the lowest way. What is added can squeeze the spectators into the rest of a small cell, which can cost more than on a wide face at this coverage. Only a metal atom that is added, bare or in a complex, may bond to spectators, and not if one of its ligands is their like. Any other bond to one counts as another species, and so as another step. Whether such a layer would form, or last at a process's temperature, isn't tested here.", "the_layer_alone_in_rev-vdW-DF2": {"copies_by_their_bonds": {"C to 2 Si": 5, "C to 1 Mo": 3, "C to 1 Mo and 1 Si": 2, "C to 2 Si; O to 1 Si": 1, "C to 1 Si": 1}, "it_rebuilds_the_face": "It moves atoms of the slab by up to about 1.7 Å."}, "known_errors": ["Against 9 binding energies of H, O and small molecules on Ru, Rh and Ir, derived from measurements, the mean absolute error was 0.33 eV (29% of the mean size) in rev-vdW-DF2, 0.49 (43%) in r²SCAN+rVV10, 0.33 (29%) in optB88-vdW and 0.29 (25%) in RPBE. In rev-vdW-DF2, all of them were too strong. RPBE's error is mostly that of NH₃ and two alkanes, which it binds too weakly or not at all. In rev-vdW-DF2, 7 differences between them of over 0.2 eV (0.61 on average) were 25% off, and 100% had the right sign. So rev-vdW-DF2 missed our pass mark (0.2 eV and 25%, with differences under 50% off and 85% right in sign). Trends between faces are barely tested. No measured case had a halogen, a precursor or a large ligand, or was on Mo or a compound.", "That check is of clean faces. Among spectators only two values were checked, water's binding among O on Ru and CO's barrier to burning among O on Rh (with 0.44 of a layer, against the measured 0.5), and the mean absolute error was 0.18 eV (20% of the mean size) in rev-vdW-DF2, 0.33 (37%) in r²SCAN+rVV10, 0.18 (21%) in optB88-vdW and 0.27 (30%) in RPBE. These are too few for a pass.", "A lower arrangement may exist. A fragment that is no step's reactant has seldom had such a start.", "Of 161 random states and tops on covered faces, a search twice as long from another seed found one lower by over 0.1 eV for 29 (18%), by 1.12 eV at most, and only a higher one for 25. It found one for 1 of the 2 that had none.", "In 14 random cases with no spin in the narrower cells, VASP's r²SCAN+rVV10 gave the saddles' heights over their two ends within 0.008 eV of this program's on average (1.0% of their mean size), and 0.04 eV at worst."], "search": "The learned potential PET-MAD relaxed 124 starts, and then 64 changes to the lowest. Some were set aside, as two spectators came within bonding distance (26 starts); it bonded to a spectator (24 starts); one of the slab's atoms left its site (4 starts); a spectator rose out of contact with the slab (1 start); it broke up (1 start). Another learned potential relaxed the lowest again. DFT relaxed 5 of the proposed structures.", "reaction": "CH4(g) + SiH4(g) → SiH2CH3* + 1.5 H2(g)", "its_energy_eV": {"covered": {"r²SCAN+rVV10": -0.29, "optB88-vdW": -0.34, "RPBE": 1.15, "signs": "differ, but only by RPBE's"}, "clean": {"rev-vdW-DF2": -0.62, "r²SCAN+rVV10": -0.67, "optB88-vdW": -0.66, "RPBE": -0.16}}, "rise_from_the_clean_face_eV": {"r²SCAN+rVV10": 0.38, "optB88-vdW": 0.32, "RPBE": 1.31, "signs": "agree"}, "in_rev-vdW-DF2": {"bonded": "Si to 1 Si", "bonded_on_the_clean_face": "Si to 1 Si", "bonds_to_the_slab_Å": {"Si5–Si(s)": [2.41]}, "own_bonds_Å": {"C1–H2": 1.1, "C1–H3": 1.1, "C1–H4": 1.1, "C1–Si5": 1.87, "Si5–H6": 1.49, "Si5–H7": 1.49}, "bader_charge_e": 0.28, "bader_charges_e": {"C1": -0.73, "H2": 0.04, "H3": 0.05, "H4": 0.03, "Si5": 2.17, "H6": -0.64, "H7": -0.64}, "work_function_eV": {"the_layer_alone": 6.0, "with_it": 5.23}, "wavenumbers_cm-1": "83 112 137 182 192 260 431 616 662 695 844 868 899 1244 1402 1410 2171 2177 2956 3038 3072", "to_the_nearest_spectators_Å": ["H2–O(l) 2.46", "H6–O(l) 2.54", "H7–C(l) 2.56"], "structure_Å": "C1 0.00 0.00 3.22; H2 -0.08 1.09 3.24; H3 -0.98 -0.42 2.95; H4 0.25 -0.34 4.24; Si5 1.38 -0.59 2.10; H6 2.63 0.19 2.37; H7 1.69 -2.02 2.37; Si(s) 1.17 -0.44 -0.29; O(l) -0.51 2.35 1.17; O(l) 3.68 2.51 2.38; C(l) 1.58 -4.30 1.21"}, "doubts": ["Some of these results are doubtful; see the notes after them."], "notes_on_the_results": {"doubts": ["SiH2CH3*, with the layer, moves an atom of the slab by about 1.74 Å, so it doesn't simply lie on the face as that was cut.", "In rev-vdW-DF2 3 of 5 starts of SiH2CH3* didn't stay as they were. The lowest of those moved an atom of the surface by 2.6 Å, 1.13 eV below the given state, which may be short-lived."]}, "run_times": ["a search for a fragment's layers with the learned potential PET-MAD (128 atoms): 5,764 s on 16 vCPUs (AMD EPYC).", "anneals by molecular dynamics, and relaxations with a learned potential, and not DFT (108 atoms): 107 s on one shared H100.", "relaxations with a learned potential, and not DFT, 2 runs (108 to 115 atoms): 2 to 3 s each on one shared H100.", "rev-vdW-DF2 relaxation of a slab in our DFT code, 10 runs (108 to 115 atoms): 135 to 715 s each on 16 vCPUs (AMD EPYC, Intel Xeon).", "rev-vdW-DF2 single point on a slab in our DFT code, with a search for lower electronic states, 4 runs (108 to 115 atoms): 24 to 604 s each on 16 vCPUs (AMD EPYC, Intel Xeon).", "a search for a fragment's poses with the learned potential PET-MAD (91 atoms): 334 s on 16 vCPUs (AMD EPYC).", "a search for a fragment's poses among spectators with the learned potential PET-MAD (115 atoms): 929 s on 16 vCPUs (Intel Xeon).", "r²SCAN+rVV10 single point on a slab in our DFT code, with a search for lower electronic states, 2 runs (108 to 115 atoms): 128 to 276 s each on 16 vCPUs (AMD EPYC, Intel Xeon).", "optB88-vdW single point on a slab in our DFT code, with a search for lower electronic states, 2 runs (108 to 115 atoms): 88 to 129 s each on 16 vCPUs (Intel Xeon).", "RPBE single point on a slab in our DFT code, with a search for lower electronic states, 2 runs (108 to 115 atoms): 45 to 50 s each on 16 vCPUs (AMD EPYC).", "rev-vdW-DF2 force constants of an adsorbate by finite differences in our DFT code, 2 runs (115 atoms): 220 to 694 s each on 16 vCPUs (AMD EPYC, Intel Xeon)."]}